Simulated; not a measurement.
{"formula": "La2IrCu", "space_group": "P4/mmm", "property": "relaxed structure and formation energy", "method": {"name": "r²SCAN", "program": "our DFT code", "known_error": "On alloys and other crystals with few anions or none in our tests, it missed measured formation enthalpies by 0.05 eV per atom and volumes by 1.5% on average. Its competing phases and elements may have used any of our builds. Put on one zero, their energies agreed within 0.13 meV per atom in nine of ten, but about one magnetic run in fifty ended in another state."}, "notes": ["The values with spin–orbit coupling rest on a further run, with no atom moved. All the others leave it out. In our tests on six compounds, our DFT code and VASP differed by 0.01 eV per atom on average in the coupling's effect on the formation energy.", "The hull is built from a list of measured and predicted phases of these elements, in the same method. Most of those were relaxed by a learned potential and then loosely by DFT, which in a few left the potential's cell as it was.", "In our tests the cohesive energies of 22 transition metals missed by 0.4 eV per atom on average, and a compound carries its elements' errors in proportion.", "The states at the Fermi level are averaged over about 0.1 eV.", "The formation energy is relative to double hcp La, fcc Ir and fcc Cu."], "values": {"formation_energy_eV_per_atom": -0.408, "energy_above_hull_meV_per_atom": 133, "cohesive_energy_eV_per_atom": 5.13, "band_gap_eV": 0.0, "states_at_fermi_level_per_eV_per_atom": 0.7, "unenhanced_sommerfeld_coefficient_mJ_per_K2_per_mol_of_atoms": 1.65, "density_g_per_cm3": 9.3, "volume_Å3_per_atom": 23.81, "magnetic_order": "none", "formation_energy_with_spin_orbit_eV_per_atom": -0.392, "band_gap_with_spin_orbit_eV": 0.0, "states_at_fermi_level_with_spin_orbit_per_eV_per_atom": 0.69, "dimensions_of_bonding": 3, "is_polar": false, "nearest_neighbours_Å": {"La–Ir": 3.09, "La–Cu": 3.19}, "neighbours": {"La": "4 Ir at 3.09 Å, 4 Cu at 3.19 Å and 6 La (1 at 3.44, 4 at 3.62 and 1 at 3.82 Å)", "Ir": "8 La at 3.09 Å, 4 Ir at 3.62 Å and 2 Cu at 3.63 Å", "Cu": "8 La at 3.19 Å, 4 Cu at 3.62 Å and 2 Ir at 3.63 Å"}, "lowest_mixture_of_other_formulas": [{"formula": "La5Ir3", "space_group": "P4/ncc", "share_of_atoms": 0.667, "formation_energy_eV_per_atom": -0.729, "structure_is_from": "the Materials Project"}, {"formula": "LaCu2", "space_group": "P6/mmm", "share_of_atoms": 0.167, "formation_energy_eV_per_atom": -0.195, "structure_is_from": "the Materials Project"}, {"formula": "LaCu5", "space_group": "P6/mmm", "share_of_atoms": 0.167, "formation_energy_eV_per_atom": -0.137, "structure_is_from": "the Materials Project"}], "energy_above_that_mixture_meV_per_atom": 133}, "structure": {"cell": {"a": 3.622, "c": 7.259}, "sites": [["La", "2g", 0, 0, 0.2371], ["Ir", "1c", 0.5, 0.5, 0], ["Cu", "1d", 0.5, 0.5, 0.5]], "relaxed_in": "r²SCAN", "before_relaxation": {"source": "a guess, made by putting other elements into a known structure and scaling its cell", "space_group": "P4/mmm", "cell": {"a": 3.527, "c": 7.7}, "sites": [["La", "2g", 0, 0, 0.2239], ["Ir", "1c", 0.5, 0.5, 0], ["Cu", "1d", 0.5, 0.5, 0.5]]}}, "notes_on_the_results": {"notes": ["DFT reaches this structure both by itself and after a learned potential has taken the relaxation's first steps. No distortion of lower symmetry was looked for, except any that an order of spins or orbitals brings, so the crystal may be unstable against one.", "Another structure of this formula, one from OQMD in space group P2_1/m, lies 132 meV per atom below the crystal. That structure has a formation energy of −0.540 eV per atom and 24.5 Å³ per atom, and is listed with 8 atoms in its primitive cell. On its own mesh of k-points, that structure's gap is zero in r²SCAN.", "No lower state came from starting with parallel or opposed spins."]}, "run_times": {"relaxation_and_ground_state": ["The learned potential PET-MAD, first guess at the structure, which DFT may not use (4 atoms): 12 s on 4 vCPUs (AMD EPYC).", "Our DFT code, r²SCAN single point, 12 runs: from 4 s (4 atoms, 392 k-points, light settings) to 16 s (8 atoms, 200 k-points, spin-polarised, light settings) on 4 vCPUs, summing to 2.0 min.", "Our DFT code, r²SCAN relaxation, 2 runs (4 atoms, 5 steps): 9 s (144 k-points) and 13 s (432 k-points) on 4 vCPUs (Intel Xeon).", "Our DFT code, r²SCAN relaxation (4 atoms, 2,250 k-points, 5 steps): 13 s on 16 vCPUs (Intel Xeon).", "Our DFT code, r²SCAN single point with band energies (4 atoms, 486 k-points, bands at 214 k-points): 10 s on 4 vCPUs (AMD EPYC).", "Our DFT code, r²SCAN single point with density of states (4 atoms, 1,600 k-points): 66 s on 4 vCPUs (Intel Xeon).", "Our DFT code, r²SCAN+SOC single point with density of states (4 atoms, 1,600 k-points): 28 s on 16 vCPUs (Intel Xeon).", "Together these used 26 vCPU-minutes."]}}